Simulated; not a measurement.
{"formula": "Ba2SrMoO6", "space_group": "P2_1/c", "property": "orbital make-up of the electronic states", "method": {"name": "r²SCAN, with Löwdin's projections of the states", "program": "our DFT code", "known_error": "In our tests on 61 crystals, our DFT code and VASP agreed within 0.05 eV on a centre and 1 point on a share nine times in ten, but another choice of orbitals often changes a share by 10 to 60% of itself, and typically moves a centre by 0.1 eV, or by 0.3 for an early metal's d and 0.7 for a metal's p."}, "notes": ["Our DFT code projects the states on free atoms' orbitals, made orthogonal by Löwdin's method, and our own script averages over energy, so counts and shares are approximate.", "A shell's centre is the mean energy of the middle 80% of its filled states, over all its element's atoms, and its marks are the means around their 10% and 90% points. Its count includes its share of the bonds, so a formally empty shell has one too.", "What a shell has below the lowest energy that is counted, as in the 2s bands of N, O and F, is left out, so its count can be short.", "Energies are from the valence-band top, and states are counted down to −12 eV, or −17 for Ba 5p. A shell may have gaps between its marks, so its centre is a mean and needn't be a level. Weight in a distant band can pull a mark far out, and the centre too.", "The shares of the highest filled and the lowest empty state are means over any states that are degenerate with them. Those within 0.3 eV can differ, since a flatter band nearby can outweigh that state.", "The rest of the states lies in shells that aren't named, such as most elements' outer s, or in no orbital, as between the atoms. Most metals' empty p shells aren't projected on, so their neighbours' counts and shares take in part of that weight.", "The empty d shells of Ba and Sr are projected on for the shares, and not for the counts.", "The d shells of Ba and Sr are wide enough to take in part of the neighbours' states, so their weight in the filled states can be too high.", "These states are calculated without spin–orbit coupling, which would split Ba 5p.", "The remaining notes are on the crystal's structure and ground state.", "The gap in r²SCAN is typically 20 to 30% too narrow, by our tests."], "structure": {"cell": {"a": 6.102, "b": 6.048, "c": 10.448, "beta": 125.04}, "sites": [["Ba", "4e", 0.2572, 0.0186, 0.7512], ["Sr", "2a", 0, 0, 0], ["Mo", "2d", 0.5, 0, 0.5], ["O", "4e", 0.2116, 0.0118, 0.2812], ["O", "4e", 0.298, 0.7023, 0.0367], ["O", "4e", 0.343, 0.2446, 0.5393]], "relaxed_in": "r²SCAN", "starting_structure": "a calculated one from the Alexandria database"}, "values": {"filled_shells": {"Ba 5p": {"electrons_per_atom": 5.9, "centre_eV": -10.7, "lower_mark_eV": -10.9, "upper_mark_eV": -10.1}, "Mo 4d": {"electrons_per_atom": 3.3, "centre_eV": -3.71, "lower_mark_eV": -4.2, "upper_mark_eV": -3.4}, "O 2p": {"electrons_per_atom": 5.1, "centre_eV": -1.6, "lower_mark_eV": -3.8, "upper_mark_eV": -0.3}}, "shares_within_0.3_eV_of_the_valence_band_top_percent": {"O 2p": 95, "Ba 5d": 3, "Sr 4d": 1, "the rest": 2}, "shares_within_0.3_eV_of_the_conduction_band_bottom_percent": {"Mo 4d": 61, "O 2p": 18, "Sr 4d": 9, "Ba 5d": 9, "the rest": 4}, "shares_of_the_highest_filled_state_percent": {"O 2p": 95, "Ba 5d": 2, "the rest": 3}, "shares_of_the_lowest_empty_state_percent": {"Mo 4d": 62, "O 2p": 13, "Sr 4d": 12, "Ba 5d": 10, "the rest": 3}}, "ground_state": {"method": "r²SCAN", "program": "our DFT code", "energy_above_hull_meV_per_atom": 0, "magnetic_order": "none"}, "notes_on_the_results": {"notes": ["The highest energy at which Ba 5p holds most of the states is −10.50 eV, and the next band begins 6.15 eV above that."]}, "run_times": {"this_property": ["Our DFT code, r²SCAN single point with density of states, 2 runs (20 atoms, 48 k-points, 567-point k-mesh for the density of states): 38 to 41 s each on 16 vCPUs (AMD EPYC).", "Of these, the runs added for the analysis of the shells (methods run: r²SCAN) used 10 vCPU-minutes.", "Of these, the runs added for the analysis of the band edges (methods run: r²SCAN) used 11 vCPU-minutes.", "A calculation may also rest on runs that weren't added for it."]}}